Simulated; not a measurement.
{"film": "amorphous InGaZnO₄ of low density (5.53 g/cm³)", "defect": "one added H", "method": "Plane-wave PAW DFT in VASP 6.6.1, with the potentials In_d, Ga_d_GW, Zn, O and H, at 450 eV, in a periodic amorphous cell of about 72 metal atoms, made self-consistent at the one k-point (¼, ¼, ¼). Each run begins with a rough one in PBEsol, which in a charged cell gives a BRMIX warning, as it starts from neutral atoms. Every run is a single point at a structure that r²SCAN relaxed in our DFT code, in a cell that a learned potential had quenched. A defect's structure is a minimum from a search about one site. It needn't be the lowest there, nor its charge the stable one. The cell has one defect for about 100 O, and a uniform background cancels any charge. Its O are matched to the perfect film's by the least movement, which also names any vacant site, and a distance from the defect is from the nearest of that site and its H. r²SCAN and LAK are meta-GGAs, and HSE06 is a screened hybrid. A quadrupole coupling, as NMR sees it, is C_Q = eQV_zz/h, where V_zz is the largest principal value in size of the electric field gradient at the nucleus, with the atoms at rest and no spin. η is that tensor's asymmetry, from 0 to 1, and near 1 the sign of C_Q means little. Q is 2.85783 for ²H, −25.58 for ¹⁷O, 772 for ¹¹⁵In, 107 for ⁷¹Ga and 122 for ⁶⁷Zn, in mb (Pyykkö, Mol. Phys. 116, 1328, 2018), the last good to 8%. The cores are frozen, so their polarisation is left out. The atoms described are any H, any hydroxyl's O, the nearest metal to any H on metal and, where electrons are trapped, the nearby metal or pair of metals whose spheres gain most s electrons in r²SCAN. Beside an H, those must also match the metals that hold the electrons in our DFT code. If that leaves no O or no metal, the most changed one is added, which is that within 4 Å whose 1s level the defect moves most, up or down. In, Ga and Zn count as bonded to O within 2.65, 2.35 and 2.5 Å, and to H within 2.45, 2.2 and 2.25, and H to O within 1.3.", "film's_making": "The film is modelled by 8 cubic, periodic and stoichiometric cells of 168 atoms, with no surface and no hydrogen of their own. A learned potential cooled each from a melt, at 10 K/ps from 1,900 to 700 K, in a swollen box that it then released, which left it less dense, with wider voids. r²SCAN relaxed the cells to zero pressure, though a cube keeps a shear stress of about 1 GPa, and aged them: it put a vacancy (neutral, and +2) or a proton at each O, or a hydride beside each metal atom, relaxed, undid that and relaxed again, and kept any form that was over 0.04 eV lower with no O–O or metal–metal bond. A wider search can still find lower ones. A sputtered or ALD film isn't made so, and its structure may differ.", "known_errors": "Against PySCF's r²SCAN with all electrons in 11 small molecules, the gradients at In, Ga and Zn were on average 10 to 12% too small with the usual potentials, and 2 to 4% with semicore ones, which free the next s and p shells. With either they were about 4% too small at O, and 3% too large at H. In four cells of amorphous InGaZnO₄, semicore potentials raised In's by 10%, Ga's by 9% and Zn's by 4%. No value here is corrected for that. In five defects' cells with the usual potentials, a cutoff of 600 eV or four k-points moved an element's in r²SCAN by under 1% on average. No larger cell was tried, and no second code has repeated a film.", "lab_check": "Against seven measured couplings of Zn, Ga and O in crystalline oxides and hydroxides, r²SCAN's median miss was 20%, which misses our bar of 15%, LAK's 20% and HSE06's 18%. r²SCAN's were 20 to 26% too small at three Ga, 43% at the one Zn, and up to 17% too large at three O. With semicore potentials, which we tried afterwards, its median miss was 18%. We found none at In or H, or in a film.", "series": "Quadrupole couplings: added H atoms in amorphous InGaZnO₄ of low density (5.53 g/cm³)", "cell": {"name": "cell 1, site 111", "atoms_with_no_defect": "In24 Ga24 Zn24 O96", "side_Å": 13.11, "film's_density_g/cm³": 5.53}, "charge": "−1", "hydrogen_is": "H on metal", "atoms_within_4_Å_of_the_defect_or_described_below,_by_their_numbers_in_this_cell,_xyz_in_Å": "H 168: 0.00 0.00 0.00; Ga 39: 0.50 -1.55 0.37; Ga 24: -1.16 1.57 0.23; O 164: -2.18 0.62 -1.00; O 140: 2.32 -1.12 0.06; O 97: 0.12 -1.39 2.21; O 130: -0.89 1.38 2.05; O 102: -0.60 -2.40 -0.97; O 94: -0.14 2.71 -0.84; Zn 62: -2.25 -1.32 -1.17; Ga 46: 0.38 0.33 2.84; O 111: 2.40 0.97 -2.15; O 133: 2.09 0.91 2.47; Ga 41: 3.12 -0.17 1.42; Ga 35: 3.02 -0.66 -1.59; O 167: 1.07 -3.41 0.80; Zn 61: 0.52 -2.90 -2.45; O 93: -3.33 -1.93 0.44; O 120: -2.81 2.59 0.64", "about_this_form": ["This form came from a search for H on metal, which usually isn't the lowest at this charge: in r²SCAN a hydroxyl beside a metal–metal bond is often lower.", "The film doesn't go back once this defect is undone, so its changes include a lasting rearrangement."], "nuclei": [{"nucleus": "²H of atom 168", "is": "an H on metal", "neighbours_(and_how_many_O_each_metal_has)": "Ga at 1.67 Å (4 O), Ga at 1.97 Å (4 O); nearest O at 2.48 and 2.58 Å", "C_Q_MHz": {"r²SCAN": 0.068, "LAK": 0.071, "HSE06": 0.071}, "η": {"r²SCAN": 0.02, "LAK": 0.02, "HSE06": 0.02}}, {"nucleus": "¹⁷O of atom 97", "is": "the most changed O within 4 Å", "neighbours_(and_how_many_O_each_metal_has)": "Ga at 1.85 Å (4 O), Ga at 1.88 Å (4 O), Zn at 2.05 Å (5 O)", "from_the_defect_Å": 2.61, "in_the_perfect_film": "Ga at 1.83 Å (4 O), Ga at 1.88 Å (4 O), Zn at 2.01 Å (4 O)", "moved_from_there_Å": 0.38, "in_the_perfect_film_in_r²SCAN": {"C_Q_MHz": 5.34, "η": 0.64}, "C_Q_MHz": {"r²SCAN": 4.4, "LAK": 4.03, "HSE06": 4.61}, "η": {"r²SCAN": 0.45, "LAK": 0.49, "HSE06": 0.45}}, {"nucleus": "⁷¹Ga of atom 39", "is": "the nearest metal to an H on metal", "neighbours": "O at 1.88, 1.90, 1.93 and 1.99 Å; H at 1.67 Å; nearest metal Zn at 2.93 Å", "from_the_defect_Å": 1.67, "in_the_perfect_film": "O at 1.82, 1.83, 1.84 and 1.87 Å; nearest metal Zn at 2.92 Å", "moved_from_there_Å": 0.64, "in_the_perfect_film_in_r²SCAN": {"C_Q_MHz": 12.8, "η": 0.65}, "C_Q_MHz": {"r²SCAN": 12.6, "LAK": 12.6, "HSE06": 13.0}, "η": {"r²SCAN": 0.9, "LAK": 0.9, "HSE06": 0.88}}], "other_atoms_within_4_Å": {"columns": "the atom (and its neighbours), its distance from the defect in Å, C_Q in MHz in the perfect film in r²SCAN, the same here in r²SCAN, LAK and HSE06, and η here in r²SCAN", "rows": ["Ga 24 (4 O and 1 H, was 4 O) 1.97 12.4 -16.9 -17.2 -17.9 0.93", "O 164 (InGaZn) 2.48 4.56 4.01 3.67 4.22 0.18", "O 140 (Ga3) 2.58 4.99 5.11 4.82 5.28 0.17", "O 130 (Ga2Zn) 2.62 5.53 4.73 4.37 4.89 0.59", "O 102 (GaZn3) 2.66 -1.25 -1.70 -1.66 -1.71 0.83", "O 94 (Ga2Zn) 2.84 5.57 5.82 5.40 6.01 0.56", "Zn 62 (4 O) 2.86 12.7 12.1 12.3 -12.4 0.99", "Ga 46 (4 O) 2.89 -10.4 -9.3 -9.3 -9.6 0.08", "O 111 (InGa2) 3.36 4.49 4.65 4.37 4.80 0.41", "O 133 (Ga2Zn) 3.36 4.74 4.49 4.11 4.67 0.22", "Ga 41 (4 O) 3.43 -10.6 15.3 15.2 16.0 0.57", "Ga 35 (4 O) 3.47 12.6 8.5 8.6 8.8 0.54", "O 167 (InGaZn2, was InGaZn) 3.66 4.88 -4.32 -4.10 -4.52 0.38", "Zn 61 (4 O) 3.83 25.7 -19.4 -19.7 -20.6 0.20", "O 93 (InGaZn2) 3.87 1.89 -1.64 -1.48 -1.78 0.85", "O 120 (InGa2) 3.87 4.14 -3.69 -3.47 -3.85 0.92"]}, "run_times": ["r²SCAN ground state, with core levels and field gradients, in VASP, 2 runs (168 to 169 atoms): 582 to 1,008 s each on 16 vCPUs (AMD EPYC, Intel Xeon).", "LAK ground state, with core levels and field gradients, in VASP (169 atoms): 976 s on 16 vCPUs (AMD EPYC).", "HSE06 ground state, with core levels and field gradients, in VASP (169 atoms): 2,697 s on 16 vCPUs (Intel Xeon)."]}